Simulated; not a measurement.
{"formula": "YFe2Co2", "space_group": "I4/mmm", "property": "Bader charges", "method": {"name": "r²SCAN, with Bader's analysis of the density", "program": "our DFT code", "known_error": "In our tests on over 100 crystals, our DFT code's and VASP's mean charges of an element differed by 0.01 e in the median, and by about 0.3 e at most, in perchlorates, where our DFT code's match a calculation with all the electrons."}, "notes": ["A Bader charge is not an oxidation state: in a salt it's usually smaller, and in an alloy it also counts how the atoms share the space.", "Our own script averages the atoms' charges, and gives any maximum of the density on a bond between two like atoms of a non-metal or metalloid to those atoms.", "Electrons between the atoms, as in an electride, count as an atom's unless the density has a maximum there.", "The remaining notes are on the crystal's structure and ground state.", "r²SCAN puts the magnetic metals Cr, Fe and Co too low in energy beside many of their compounds, so one that has been made can seem unstable, most of all where that element is among its competing phases.", "r²SCAN can give a metal moments that are too large, or that the real one lacks, and can choose the wrong order."], "structure": {"cell": {"a": 3.926, "c": 9.807}, "sites": [["Y", "2a", 0, 0, 0], ["Fe", "4d", 0, 0.5, 0.25], ["Co", "4e", 0, 0, 0.3843]], "relaxed_in": "r²SCAN", "starting_structure": "a calculated one from the Alexandria database"}, "values": {"mean_charges_e": {"Y": 1.7, "Fe": -0.02, "Co": -0.83}, "mean_basin_volumes_Å3": {"Y": 14.6, "Fe": 14.0, "Co": 16.4}}, "ground_state": {"method": "r²SCAN", "program": "our DFT code", "energy_above_hull_meV_per_atom": 137, "magnetic_order": "ferromagnetic"}, "run_times": {"this_property": ["Our DFT code, r²SCAN single point with Bader charges (5 atoms, 1,125 k-points, spin-polarised): 49 s on 4 vCPUs (AMD EPYC)."]}}